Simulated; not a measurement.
{"formula": "LaTi2Ga4", "space_group": "I4/mmm", "property": "relaxed structure and formation energy", "method": {"name": "r²SCAN", "program": "dft", "known_error": "On alloys and other crystals with few anions or none in our tests, it missed measured formation enthalpies by 0.05 eV per atom and volumes by 1.5% on average. Its competing phases and elements may have used any of our builds. Put on one zero, their energies agreed within 0.13 meV per atom in nine of ten, but about one magnetic run in fifty ended in another state."}, "notes": ["A learned potential took the relaxation's first steps, and DFT finished it. No distortion of lower symmetry was looked for, except any that an order of spins or orbitals brings, so the crystal may be unstable against one.", "The hull is built from a list of measured and predicted phases of these elements, in the same method. Most of those were relaxed by a learned potential and then loosely by DFT, which in a few left the potential's cell as it was.", "In our tests the cohesive energies of 22 transition metals missed by 0.4 eV per atom on average, and a compound carries its elements' errors in proportion.", "The states at the Fermi level are averaged over about 0.1 eV.", "Our list of phases has no other structure of this formula, so none was compared.", "r²SCAN can give a metal moments that are too large, or that the real one lacks, and can choose the wrong order."], "structure": {"cell": {"a": 6.842, "c": 5.628}, "sites": [["La", "2a", 0, 0, 0], ["Ti", "4d", 0, 0.5, 0.25], ["Ga", "8h", 0.309, 0.309, 0]], "relaxed_in": "r²SCAN", "before_relaxation": {"source": "a calculated one from the Alexandria database", "space_group": "I4/mmm", "cell": {"a": 6.983, "c": 5.579}, "sites": [["La", "2a", 0, 0, 0], ["Ti", "4d", 0, 0.5, 0.25], ["Ga", "8h", 0.3049, 0.3049, 0]]}}, "values": {"formation_energy_eV_per_atom": -0.55, "energy_above_hull_meV_per_atom": 102, "cohesive_energy_eV_per_atom": 4.07, "band_gap_eV": 0.0, "states_at_fermi_level_per_eV_per_atom": 0.57, "unenhanced_sommerfeld_coefficient_mJ_per_K2_per_mol_of_atoms": 1.33, "density_g_per_cm3": 6.47, "volume_Å3_per_atom": 18.82, "magnetic_order": "antiferromagnetic", "kind_of_order_is_decided_in_this_method": true, "net_moment_μB_per_formula_unit": 0.0, "dimensions_of_bonding": 3, "is_polar": false, "nearest_neighbours_Å": {"Ga–Ga": 2.61, "Ti–Ti": 2.81, "La–Ga": 2.99}, "neighbours": {"La": "12 Ga (4 at 2.99 and 8 at 3.37 Å) and 8 Ti at 3.70 Å", "Ti": "2 Ti at 2.81 Å, 8 Ga at 2.86 Å and 4 La at 3.70 Å", "Ga": "4 Ga (2 at 2.61 and 2 at 3.04 Å), 4 Ti at 2.86 Å and 3 La (1 at 2.99 and 2 at 3.37 Å)"}, "lowest_mixture_of_other_formulas": [{"formula": "TiGa", "space_group": "P4/mmm", "share_of_atoms": 0.571, "formation_energy_eV_per_atom": -0.527, "structure_is_from": "the Materials Project"}, {"formula": "LaGa2", "space_group": "P6/mmm", "share_of_atoms": 0.429, "formation_energy_eV_per_atom": -0.819, "structure_is_from": "the Materials Project"}], "energy_above_that_mixture_meV_per_atom": 102}, "notes_on_the_results": {"notes": ["The formation energy is relative to double hcp La, ω-Ti (lower in r²SCAN than its usual form) and α-Ga.", "The relaxed crystal is itself among the listed phases, one built by analogy."]}, "run_times": {"relaxation_and_ground_state": ["The learned potential PET-MAD, first guess at the structure, which DFT may not use (7 atoms): 12 s on 4 vCPUs (Intel Xeon).", "r²SCAN single point, 10 runs: from 12 s (7 atoms, 96 k-points, spin-polarised) to 44 s (7 atoms, 9×9×9 k-mesh, spin-polarised) on 4 vCPUs (Intel Xeon), summing to 3.4 min.", "r²SCAN single point, 10 runs (spin-polarised): from 6 s (14 atoms, 180 k-points, light settings) to 16 s (28 atoms, 96 k-points, light settings) on 16 vCPUs, summing to 1.9 min.", "r²SCAN relaxation, 4 runs (spin-polarised): from 8 s (7 atoms, 7×7×7 k-mesh, 6 steps) to 19 s (7 atoms, 7×7×7 k-mesh, 5 steps) on 16 vCPUs, summing to 50 s.", "r²SCAN single point with band energies (14 atoms, 360 k-points, bands at 90 k-points, spin-polarised): 23 s on 16 vCPUs (AMD EPYC).", "Together these used 64 vCPU-minutes."]}}